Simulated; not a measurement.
{"formula": "IrGa2Al6", "space_group": "P-62m", "property": "electric field gradients and quadrupole couplings", "method": {"name": "r²SCAN", "program": "dft", "known_error": "These runs use's own PAW data, which differ from the ground state's."}, "notes": ["The gradients are for atoms at rest. Vzz is the tensor's principal value of largest size. A coupling is the size of eQVzz/h, for the isotope's tabulated quadrupole moment Q (Stone, IAEA, INDC(NDS)-0833, 2021). A site's number counts its element's sites in the structure's order.", "Spin–orbit coupling is left out, which can move the gradients at and beside Ir. In our tests it moved some heavy elements' by next to nothing, and Bi's in Bi₂Se₃ by over half."], "caution": "Some of these results are doubtful; see the notes after them.", "structure": {"cell": {"a": 6.894, "c": 3.595}, "sites": [["Ir", "1a", 0, 0, 0], ["Ga", "2d", "1/3", "2/3", 0.5], ["Al", "3f", 0.3721, 0, 0], ["Al", "3g", 0.7409, 0, 0.5]], "relaxed_in": "r²SCAN", "starting_structure": "a calculated one from the Alexandria database"}, "values": {"sites": {"Ir": {"Vzz_1e21_V_per_m2": 24.2, "asymmetry": 0.0, "Vzz_axis": "along c", "isotope": "191Ir", "quadrupole_coupling_size_MHz": 477, "highest_NQR_line_MHz": 239}, "Ga": {"Vzz_1e21_V_per_m2": 7.21, "asymmetry": 0.0, "isotope": "69Ga", "quadrupole_coupling_size_MHz": 29.8, "highest_NQR_line_MHz": 14.9}, "Al1": {"Vzz_1e21_V_per_m2": -3.53, "asymmetry": 0.06, "isotope": "27Al", "quadrupole_coupling_size_MHz": 12.5, "highest_NQR_line_MHz": 3.75}, "Al2": {"Vzz_1e21_V_per_m2": 0.76, "asymmetry": 0.5, "isotope": "27Al", "quadrupole_coupling_size_MHz": 2.7, "highest_NQR_line_MHz": 0.776}}}, "ground_state": {"method": "r²SCAN", "program": "dft", "energy_above_hull_meV_per_atom": 63, "magnetic_order": "none"}, "notes_on_the_results": {"notes": ["By Löwdin's projections in the DFT code, Ir's d orbitals hold 8.24 electrons, and dxy + dx²−y² − (dxz + dyz)/2 − dz² is −0.05, with z along the axis of Vzz. These counts move charge from anions to cations, so they compare only between sites with like neighbours, and to about 0.03 electron. A positive imbalance makes Vzz more positive, but uneven p orbitals, which aren't counted, often outweigh it.", "The gradient at Ir is less sure than the known error says.", "At Ga, Al1 and Al2, a coarser mesh of k-points may change the gradient by up to a quarter, or by 0.04 × 10²¹ V/m² where it is small.", "The remaining notes are on the crystal's structure and ground state.", "The crystal's relaxation began in space group Amm2 with 9 atoms in the primitive cell, and ended within 0.03 Å of the higher symmetry of space group P-62m."]}, "run_times": {"this_property": ["r²SCAN single point with electric field gradients (9 atoms, 2,688 k-points): 1.9 min on 4 vCPUs (Intel Xeon).", "r²SCAN single point with electric field gradients on a coarser k-mesh as a check (9 atoms, 1,248 k-points): 27 s on 4 vCPUs (Intel Xeon).", "r²SCAN single point (9 atoms, 600 k-points): 42 s on 4 vCPUs (Intel Xeon).", "Together these used 12 vCPU-minutes."]}}